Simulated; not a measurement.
{"film": "amorphous Sc₂O₃", "guest": "Co", "charge": "0", "method": "Plane-wave PAW DFT in our DFT code, at Γ, in fixed periodic cells with one added atom of the guest. Many starts were proposed by a learned potential, and r²SCAN found every structure here, with a cutoff of 330 eV, coarse grids and a held total spin. Energies are single points at those structures, with a free spin and the program's search for lower electronic states, in r²SCAN, r²SCAN+rVV10 and PBEsol at 570 eV, and in HSE06 and DD-PBE0 at 510 eV. (The cutoffs are smooth, and the program's warnings quote their upper ends, 10% higher.) Another method may prefer another site, spin or path than r²SCAN's. DD-PBE0 is PBE0 with 1/ε∞ of exact exchange, here 0.23. A full shell with a wide gap was tested for a magnetic state only in r²SCAN. There is no spin–orbit coupling, and no thermal or zero-point term. A cell's highest filled and lowest empty Kohn–Sham levels are given where they lie at the guest, shifted for its images, which can put them outside the gap.", "cells": "The film is modelled by 6 periodic cells, with no surface, which were chosen from 11 for a low energy and a wide gap. First the learned potential PET-MAD-S 1.6 quenched them from the melt at a median rate of about 300 K/ps, with springs to keep hot anions from pairing. r²SCAN, in an earlier build of our DFT code, then aged each by keeping whichever of over 100 local disturbances lowered it, and r²SCAN+rVV10 relaxed it to zero stress. This record uses 2 of them.", "check_against_measurements": "This film and charge haven't been checked. In the method's main check, which it missed, singly charged ions' barriers in SiO₂ and As₂Se₃ were about a quarter too low. Six looser comparisons were from 56% too low to 31% too high, and four disputed or doubtful measurements were missed by factors of 2 to 9.", "known_errors": "Cells' barriers scatter by a median 21% of their mean. A missed chain leaves a barrier too high, and a missed site too low. Searched twice as hard from another seed, 11 barriers under 2.8 eV moved by a mean of 7% (37% at worst). Higher ones are usually too high: 11 moved by a mean of 12% (39% at worst), mostly downwards. The RPA, at r²SCAN's structures, differed from 113 full shells' barriers by a mean of 4%, and VASP's r²SCAN from 14 barriers by 1%. In cells four times as large, 9 barriers at charge +1 moved by a mean of 1.4%, and 3 other saddles weren't found again. Real films have rarer and deeper traps, and other defects, than a few small cells do.", "film_alone": {"atoms_in_a_cell": {"O": 63, "Sc": 42}, "density_g_per_cm3": 3.88, "r²SCAN_permittivity_at_Γ_as_a_median_of_three_cells": {"static": 20.17, "optical": 4.29}, "gap_at_Γ_eV": {"r²SCAN": 4.35, "r²SCAN+rVV10": 4.34, "PBEsol": 3.83, "HSE06": 5.58, "DD-PBE0": 6.14}}, "definitions": "A cell's barrier is the highest top on the lowest chain of hops found that takes the guest from its lowest site to a site at least 10 Å away, and counts from the lowest site. The search, in r²SCAN, pulled the guest from the low sites in many directions, ran elastic bands between some of them, converged the saddles that mattered, and relaxed to both sides of each. The other methods were run only at the first site and r²SCAN's one or two highest tops, so they can miss their own highest. It's that atom's own barrier, with no field and no other defect. The charge is the whole cell's, and the barrier has no correction for its images. The film's strain energy is that of its atoms as they stand, with the guest taken away, over the untouched film. Its lasting change compares the last site with the first, each emptied and relaxed. Two of the film's atoms count as bonded up to 0.33 Å over their covalent radii's sum, unless both are Si, Ge, B or P and they share two or more N, O or C neighbours. A bond is listed as broken or made only if their distance also changes by over 0.5 Å, and a metal's contacts with metals, Si or Ge aren't listed.", "this_charge's_mean_energy_over_the_stablest_at_mid-gap_eV": {"r²SCAN": 1.39, "HSE06": 2.2}, "mean_barrier_eV": {"r²SCAN": 1.74, "r²SCAN+rVV10": 1.74, "PBEsol": 1.56, "HSE06": 1.85, "DD-PBE0": 1.85}, "methods_spread_percent_of_r²SCAN's": 17, "methods_agree_on_the_cells'_order": true, "rates": {"about": "log₁₀ of the rate a second of such a move, from each method's mean barrier, with an assumed prefactor of 10¹³ a second, no field, and the film and the charge unchanged. An error of 0.2 eV is 1.5 powers of ten at 400 °C.", "100 °C": {"r²SCAN": -10.5, "r²SCAN+rVV10": -10.5, "PBEsol": -8.1, "HSE06": -12.0, "DD-PBE0": -12.0, "r²SCAN's_slowest_and_fastest_cells": [-13.1, -7.8]}, "400 °C": {"r²SCAN": 0.0, "r²SCAN+rVV10": 0.0, "PBEsol": 1.3, "HSE06": -0.9, "DD-PBE0": -0.9, "r²SCAN's_slowest_and_fastest_cells": [-1.5, 1.5]}}, "by_cell": {"cell 1": {"search": "202 pulls and 14 bands met 75 sites and 18 converged saddles, in 6,011 force calls, of which the last 4,028 gained little or nothing.", "barrier_eV": {"r²SCAN": 1.54, "r²SCAN+rVV10": 1.54, "PBEsol": 1.3, "HSE06": 1.75, "DD-PBE0": 1.72}, "r²SCAN": {"lowest_site": {"film's_bonds_changed": {"broken": {"Sc–O": 10}, "made": {"Sc–O": 7}}, "neighbours_Å": "O 1.94, O 2.00, O 2.05, Sc 2.48", "guest's_Bader_charge_e": 0.35, "cell's_moment_μB": 1.0, "guest's_Hirshfeld_moment_μB": 1.34, "highest_filled_level": {"over_the_film's_valence_edge_eV": 2.69, "share_on_the_guest": 0.77}, "film's_strain_energy_eV": 1.43, "atoms_within_3.6_Å_of_the_guest_xyz": "O -1.33 -0.03 1.40; O 0.98 -1.17 -1.29; O 1.73 1.09 -0.18; Sc -1.74 1.28 -1.22; O 0.91 -1.75 1.96; O -0.93 2.58 0.54; Sc 0.02 0.25 2.88; Sc 1.48 -2.53 0.15; Sc -0.68 -1.42 -2.52; Sc 0.77 2.84 -0.62; Sc -2.66 -1.33 0.62; Sc 2.84 -0.18 -1.42; O -0.17 2.15 -2.34; O -2.15 -2.14 -1.27; O 1.44 1.59 2.70; O -3.42 0.36 -0.52; O -0.25 -3.50 0.23"}, "highest_top": {"distance_from_the_lowest_site_Å": 4.4, "film's_bonds_changed_since_then": {"broken": {"Sc–O": 7}, "made": {"Sc–O": 7}}, "neighbours_Å": "O 1.93, O 1.94, O 2.31, O 2.37, Sc 2.53, Sc 2.73", "guest's_Bader_charge_e": 0.39, "cell's_moment_μB": 1.0, "guest's_Hirshfeld_moment_μB": 1.24, "highest_filled_level": {"over_the_film's_valence_edge_eV": 3.22, "share_on_the_guest": 0.66}, "film's_strain_energy_eV": 0.9, "atoms_within_3.6_Å_of_the_guest_xyz": "O 1.39 1.07 -0.80; O -1.51 -1.04 0.65; O 1.17 -1.99 0.03; O -1.49 1.82 -0.28; Sc 0.15 -1.80 1.77; Sc 2.50 -0.62 -0.84; Sc -2.65 0.04 -0.65; Sc -0.46 -2.37 -1.27; O 0.14 1.16 2.48; Sc 0.07 2.37 -1.57; O -1.54 -0.86 -2.34; Sc 2.31 2.00 0.76; O 1.59 -1.22 -2.59; Sc -0.80 2.78 1.55; O 3.32 0.22 1.09; O 0.84 3.47 0.39"}, "hops": [{"top_eV": 1.0, "neighbours_at_the_top_Å": "O 1.95, O 2.04, O 2.08, Sc 2.35, O 2.40, Sc 2.60", "next_site_eV": 0.25, "neighbours_there_Å": "O 1.83, O 1.91, O 2.06, Sc 2.54, Sc 2.57", "guest_moves_Å": 1.9, "film's_largest_move_Å": 0.6}, {"top_eV": 1.35, "neighbours_at_the_top_Å": "O 1.83, O 1.99, Sc 2.32, O 2.50", "next_site_eV": 0.41, "neighbours_there_Å": "O 1.81, O 1.82, O 2.48, Sc 2.54, Sc 2.61", "guest_moves_Å": 2.2, "film's_largest_move_Å": 0.5}, {"top_eV": 1.54, "neighbours_at_the_top_Å": "O 1.93, O 1.94, O 2.31, O 2.37, Sc 2.53, Sc 2.73", "next_site_eV": 0.94, "neighbours_there_Å": "O 1.99, O 2.04, O 2.19, O 2.26, Sc 2.50, Sc 2.80", "guest_moves_Å": 1.6, "film's_largest_move_Å": 1.2, "lesser_sites_passed": 1}, {"top_eV": 1.32, "top_is": "the highest point of a pull or a band, as no saddle converged", "neighbours_at_the_top_Å": "O 1.89, O 1.91, O 2.42, Sc 2.48, Sc 2.50, Sc 2.58", "next_site_eV": 0.25, "neighbours_there_Å": "O 1.80, O 1.83, Sc 2.47, Sc 3.20", "guest_moves_Å": 2.6, "film's_largest_move_Å": 0.6}, {"top_eV": 1.52, "neighbours_at_the_top_Å": "O 1.91, O 1.97, O 2.08, O 2.12, Sc 2.29, Sc 2.50, Sc 2.50", "next_site_eV": 0.68, "neighbours_there_Å": "O 1.93, O 2.00, O 2.12, O 2.26, Sc 2.44, Sc 2.60", "guest_moves_Å": 2.6, "film's_largest_move_Å": 1.2, "lesser_sites_passed": 2}, {"top_eV": 1.07, "neighbours_at_the_top_Å": "O 1.86, O 1.98, O 2.00, Sc 2.42, Sc 2.44", "next_site_eV": 0.61, "neighbours_there_Å": "O 1.93, O 1.98, O 2.21, O 2.27, Sc 2.47, Sc 2.51", "guest_moves_Å": 2.9, "film's_largest_move_Å": 1.3, "lesser_sites_passed": 2}], "film's_bonds_changed_at_the_end": {"broken": {"Sc–O": 10}, "made": {"Sc–O": 12}}, "lasting_change_in_the_film_eV": -0.36}}, "cell 2": {"search": "220 pulls and 13 bands met 69 sites and 16 converged saddles, in 5,084 force calls, of which the last 4,101 gained little or nothing.", "barrier_eV": {"r²SCAN": 1.93, "r²SCAN+rVV10": 1.93, "PBEsol": 1.81, "HSE06": 1.96, "DD-PBE0": 1.97}, "r²SCAN": {"lowest_site": {"film's_bonds_changed": "none", "neighbours_Å": "O 1.80, O 1.85, O 2.41, Sc 2.50", "guest's_Bader_charge_e": 0.25, "cell's_moment_μB": 1.0, "guest's_Hirshfeld_moment_μB": 1.21, "highest_filled_level": {"over_the_film's_valence_edge_eV": 2.62, "share_on_the_guest": 0.77}, "lowest_empty_level": {"over_the_film's_valence_edge_eV": 4.29, "share_on_the_guest": 0.53}, "film's_strain_energy_eV": 0.91, "atoms_within_3.6_Å_of_the_guest_xyz": "O 0.11 0.06 -1.80; O -0.55 0.05 1.76; O 2.22 -0.04 0.94; Sc -1.92 -1.30 0.94; Sc 1.10 1.35 2.01; Sc -0.63 -1.93 -1.84; Sc -1.78 1.01 -1.90; O 0.03 2.65 0.89; Sc 2.27 -1.94 0.50; O 0.96 -2.79 -0.90; O -3.05 -0.36 -0.56; Sc 1.32 1.58 -2.58; O -2.59 2.32 -0.57; O 3.00 0.68 -1.76; O -1.66 -3.14 -0.13"}, "highest_top": {"distance_from_the_lowest_site_Å": 6.3, "film's_bonds_changed_since_then": {"made": {"Sc–O": 1}}, "neighbours_Å": "O 1.87, O 1.93, O 2.02, Sc 2.44, Sc 2.51, Sc 2.52, Sc 2.64", "guest's_Bader_charge_e": 0.37, "cell's_moment_μB": 1.0, "guest's_Hirshfeld_moment_μB": 1.39, "highest_filled_level": {"over_the_film's_valence_edge_eV": 3.09, "share_on_the_guest": 0.47}, "film's_strain_energy_eV": 1.42, "atoms_within_3.6_Å_of_the_guest_xyz": "O -0.78 -1.68 -0.22; O 1.69 -0.43 0.83; O 0.34 1.37 -1.45; Sc -0.88 2.27 0.08; Sc 1.27 -2.17 -0.11; Sc 2.26 0.60 -0.95; O 0.41 1.92 1.69; Sc -2.37 -0.57 1.01; O -2.22 1.37 1.40; O 2.41 -1.25 -1.60; Sc 1.91 0.73 2.52; Sc -1.13 1.19 -3.11; O -3.39 -0.85 -0.67; O -1.74 -2.08 2.33; O -2.33 2.30 -1.47"}, "hops": [{"top_eV": 0.83, "neighbours_at_the_top_Å": "O 1.79, O 1.98, O 2.09, Sc 2.51", "next_site_eV": 0.48, "neighbours_there_Å": "O 1.83, O 1.92, O 2.22, Sc 2.35", "guest_moves_Å": 1.6, "film's_largest_move_Å": 1.3, "lesser_sites_passed": 1}, {"top_eV": 1.35, "neighbours_at_the_top_Å": "O 1.99, O 2.01, O 2.37, Sc 2.49, Sc 2.51, Sc 2.55", "next_site_eV": 0.7, "neighbours_there_Å": "O 1.89, O 1.96, O 2.13, O 2.29, Sc 2.54, Sc 2.55, Sc 2.64, Sc 3.06", "guest_moves_Å": 3.4, "film's_largest_move_Å": 1.1, "lesser_sites_passed": 2}, {"top_eV": 1.33, "neighbours_at_the_top_Å": "O 1.92, O 2.05, O 2.18, O 2.47, O 2.48, Sc 2.52, Sc 2.68", "next_site_eV": 0.94, "neighbours_there_Å": "O 1.91, O 2.03, O 2.08, O 2.21, Sc 2.44, Sc 2.48, Sc 2.76", "guest_moves_Å": 1.3, "film's_largest_move_Å": 0.4}, {"top_eV": 1.93, "neighbours_at_the_top_Å": "O 1.87, O 1.93, O 2.02, Sc 2.44, Sc 2.51, Sc 2.52, Sc 2.64", "next_site_eV": 0.84, "neighbours_there_Å": "O 1.84, O 1.89, O 2.14, Sc 2.59", "guest_moves_Å": 2.0, "film's_largest_move_Å": 0.6}, {"top_eV": 1.63, "neighbours_at_the_top_Å": "O 1.99, O 2.13, O 2.25, O 2.31, Sc 2.41, Sc 2.45, O 2.49", "next_site_eV": 1.06, "neighbours_there_Å": "O 1.86, O 1.92, O 2.09, Sc 2.47", "guest_moves_Å": 2.8, "film's_largest_move_Å": 0.2, "lesser_sites_passed": 3}, {"top_eV": 1.43, "neighbours_at_the_top_Å": "O 1.84, O 1.97, O 2.23, Sc 2.37, Sc 2.48", "next_site_eV": 0.0, "neighbours_there_Å": "O 1.80, O 1.85, O 2.41, Sc 2.50", "guest_moves_Å": 2.2, "film's_largest_move_Å": 0.3}], "film's_bonds_changed_at_the_end": "none", "lasting_change_in_the_film_eV": 0.0}}}, "doubts": ["Some of these results are doubtful; see the notes after them."], "notes_on_the_results": {"doubts": ["In the single step over the highest top in cell 1, one of the film's atoms moves 1.1 Å, and the guest only 0.5 Å. That may be what frees the guest, or a lower chain may avoid it.", "At the highest top in cell 2, the program questions the state or energy in PBEsol (changed_orbitals)."]}, "run_times": ["further relaxations at one charge, in r²SCAN at the searches' cutoff, in our DFT code, 2 runs (106 atoms): 123 to 131 s each on one H100.", "a stretch of the search for hops, in r²SCAN at the searches' cutoff, in our DFT code, 2 runs (106 atoms): 1,792 to 2,243 s each on one H100.", "single points in r²SCAN, with the search for lower states, in our DFT code, 7 runs (105 to 106 atoms): 120 to 1,562 s each on 8 vCPUs (AMD EPYC 9755, Intel Xeon Platinum 8259CL).", "single points in r²SCAN, then r²SCAN+rVV10, then PBEsol, with the search for lower states, in our DFT code, 5 runs (106 atoms): 268 to 609 s each on 8 vCPUs (AMD EPYC 9755, Intel Xeon Platinum 8488C).", "single points in HSE06, then DD-PBE0, with the search for lower states, in our DFT code, 5 runs (106 atoms): 40 to 60 s each on one H100.", "relaxations of the film with the guest taken out, in r²SCAN at the searches' cutoff, in our DFT code, 2 runs (105 atoms): 138 to 216 s each on 4 vCPUs (AMD EPYC 9755).", "bands that could complete a lower chain, in r²SCAN at the searches' cutoff, in our DFT code (106 atoms): 49 s on one H100."]}